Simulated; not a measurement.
{"formula": "La2ScIr3Ge4", "space_group": "P-4m2", "property": "electric field gradients and quadrupole couplings", "method": {"name": "r²SCAN", "program": "dft", "known_error": "These runs use's own PAW data, which differ from the ground state's."}, "notes": ["The gradients are for atoms at rest. Vzz is the tensor's principal value of largest size. A coupling is the size of eQVzz/h, for the isotope's tabulated quadrupole moment Q (Stone, IAEA, INDC(NDS)-0833, 2021). A site's number counts its element's sites in the structure's order.", "Spin–orbit coupling is left out, which can move the gradients at and beside Ir. In our tests it moved some heavy elements' by next to nothing, and Bi's in Bi₂Se₃ by over half."], "caution": "Some of these results are doubtful; see the notes after them.", "structure": {"cell": {"a": 4.293, "c": 10.72}, "sites": [["La", "2g", 0, 0.5, 0.2642], ["Sc", "1a", 0, 0, 0], ["Ir", "1b", 0.5, 0.5, 0], ["Ir", "2g", 0, 0.5, 0.6177], ["Ge", "1c", 0.5, 0.5, 0.5], ["Ge", "1d", 0, 0, 0.5], ["Ge", "2g", 0, 0.5, 0.8494]], "relaxed_in": "r²SCAN", "starting_structure": "a calculated one from the Alexandria database"}, "values": {"sites": {"La": {"Vzz_1e21_V_per_m2": 5.6, "asymmetry": 0.15, "isotope": "139La", "quadrupole_coupling_size_MHz": 27.9, "highest_NQR_line_MHz": 5.96}, "Sc": {"Vzz_1e21_V_per_m2": 2.32, "asymmetry": 0.0, "isotope": "45Sc", "quadrupole_coupling_size_MHz": 12.3, "highest_NQR_line_MHz": 2.65}, "Ir1": {"Vzz_1e21_V_per_m2": 3.11, "asymmetry": 0.0, "Vzz_axis": "along c", "isotope": "191Ir", "quadrupole_coupling_size_MHz": 61.5, "highest_NQR_line_MHz": 30.7}, "Ir2": {"Vzz_1e21_V_per_m2": -3.93, "asymmetry": 0.42, "Vzz_axis": "along c (towards a neighbouring Ge)", "isotope": "191Ir", "quadrupole_coupling_size_MHz": 77.5, "highest_NQR_line_MHz": 39.9}, "Ge1": {"Vzz_1e21_V_per_m2": -4.58, "asymmetry": 0.0, "isotope": "73Ge", "quadrupole_coupling_size_MHz": 21.7, "highest_NQR_line_MHz": 3.62}, "Ge2": {"Vzz_1e21_V_per_m2": -5.64, "asymmetry": 0.0, "isotope": "73Ge", "quadrupole_coupling_size_MHz": 26.8, "highest_NQR_line_MHz": 4.46}, "Ge3": {"Vzz_1e21_V_per_m2": 5.68, "asymmetry": 0.98, "isotope": "73Ge", "quadrupole_coupling_size_MHz": 26.9, "highest_NQR_line_MHz": 4.11}}}, "ground_state": {"method": "r²SCAN", "program": "dft", "energy_above_hull_meV_per_atom": 86, "magnetic_order": "none"}, "notes_on_the_results": {"notes": ["By Löwdin's projections in the DFT code, Ir1's d orbitals hold 8.08 electrons, and dxy + dx²−y² − (dxz + dyz)/2 − dz² is +0.05, with z along the axis of Vzz; Ir2's d orbitals hold 8.10 electrons, and dxy + dx²−y² − (dxz + dyz)/2 − dz² is −0.04, with z along the axis of Vzz. These counts move charge from anions to cations, so they compare only between sites with like neighbours, and to about 0.03 electron. A positive imbalance makes Vzz more positive, but uneven p orbitals, which aren't counted, often outweigh it.", "The gradient at Ir1 and Ir2 is less sure than the known error says.", "At La, Sc, Ge1, Ge2 and Ge3, a coarser mesh of k-points may change the gradient by up to a quarter, or by 0.04 × 10²¹ V/m² where it is small.", "Where the asymmetry is near 1, Vzz's sign and axis say little."]}, "run_times": {"this_property": ["r²SCAN single point with electric field gradients (10 atoms, 1,960 k-points): 3.8 min on 4 vCPUs (Intel Xeon).", "r²SCAN single point with electric field gradients on a coarser k-mesh as a check (10 atoms, 968 k-points): 54 s on 4 vCPUs (Intel Xeon).", "r²SCAN single point (10 atoms, 432 k-points): 37 s on 4 vCPUs (AMD EPYC).", "Together these used 21 vCPU-minutes."]}}